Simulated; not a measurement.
{"formula": "CaAgAu2Ga2", "space_group": "P-3m1", "property": "plasma frequency and Fermi velocity", "method": {"name": "r²SCAN", "program": "The DFT code and BoltzTraP2 26.3.1", "known_error": "In our tests on 28 metals, its plasma frequencies missed the measured ones by 13% in the median and were mostly too high, most of all in the magnets Fe and FeSn, at 1.7 and 2.6 times the measured."}, "notes": ["BoltzTraP2 interpolated the bands from 238 irreducible k-points. The sums over the Fermi surface are at 300 K, without spin–orbit coupling. The plasma frequency is Drude's, unscreened. All electrons are taken to have one mean free path λ, which isn't calculated. Correlations that make electrons heavier are left out."], "values": {"plasma_frequency_eV": 6.3, "rms_fermi_velocity_1e5_m_per_s": 9.98, "resistivity_times_mean_free_path_1e-16_ohm_m2": 12.8, "lowest_plasma_frequency_eV": 4.99, "highest_plasma_frequency_eV": 6.85, "resistivity_times_mean_free_path_along_best_axis_1e-16_ohm_m2": 11.4, "resistivity_times_mean_free_path_along_worst_axis_1e-16_ohm_m2": 17.2}, "structure": {"cell": {"a": 4.463, "c": 6.825}, "sites": [["Ca", "1a", 0, 0, 0], ["Ag", "1b", 0, 0, 0.5], ["Au", "2d", "1/3", "2/3", 0.2865], ["Ga", "2d", "1/3", "2/3", 0.7053]], "relaxed_in": "r²SCAN", "starting_structure": "a calculated one from the Alexandria database"}, "ground_state": {"method": "r²SCAN", "program": "dft", "energy_above_hull_meV_per_atom": 18, "magnetic_order": "none"}, "notes_on_the_results": {"notes": ["The plasma frequency is 6.85 eV in the ab plane and 4.99 along c, with a root mean square of 6.30. On their own k-mesh, these sums have 0.30 states per eV and atom at the Fermi level.", "The resistivity times λ is 11.4 × 10⁻¹⁶ Ω m² in the ab plane and 17.2 along c, with a harmonic mean of 12.8."]}, "run_times": {"this_property": ["r²SCAN single point with band energies, 2 runs (6 atoms, 450 k-points): 13 s (bands at 82 k-points) and 25 s (bands at 238 k-points) on 4 vCPUs (AMD EPYC).", "r²SCAN single point with band energies (6 atoms, 450 k-points, bands at 320 k-points): 15 s on 16 vCPUs (AMD EPYC).", "BoltzTraP2, band interpolation and Boltzmann transport, 2 runs (6 atoms): 12 s (6 bands, 238 irreducible k-points) and 13 s (5 bands, 82 irreducible k-points) on 4 vCPUs (AMD EPYC).", "Together these used 8.2 vCPU-minutes."]}}